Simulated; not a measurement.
{"formula": "Cu2CdGeSe4", "space_group": "Pmn2_1", "property": "self-trapping of a carrier as a small polaron", "of": {"carrier": "hole"}, "method": {"name": "r²SCAN supercell at one k-point, searched from several distortions in PBEsol, with the carrier's self-interaction avoided by taking its energy from an orbital of the distorted, neutral cell and its forces from a run with a twentieth of it", "program": "VASP 6.6.1, with our DFT code for the permittivities", "known_error": "In 34 cases in oxides and halides, of which only three were free holes, it agreed with measurement on whether a carrier traps itself."}, "notes": ["A starting distortion around a single atom was calculated for Cu and Se, and for no other element.", "Only a few of the crystal's bonds and sites were distorted, so a trap elsewhere isn't ruled out.", "The remaining notes are on the crystal's structure and ground state.", "r²SCAN puts Cu's and Ag's filled d levels too high, so such a compound's gap is typically 0.6 to 1.1 eV too narrow, and can close."], "caution": "Some of these results are doubtful; see the notes after them.", "structure": {"cell": {"a": 8.102, "b": 6.891, "c": 6.62}, "sites": [["Cu", "4b", 0.2486, 0.1723, 0], ["Cd", "2a", 0, 0.3446, 0.4961], ["Ge", "2a", 0, 0.6745, 0.995], ["Se", "2a", 0, 0.3389, 0.8984], ["Se", "2a", 0, 0.7048, 0.3575], ["Se", "4b", 0.2336, 0.8463, 0.8627]], "relaxed_in": "r²SCAN", "starting_structure": "a calculated one from the Open Quantum Materials Database"}, "values": {"trapping_energy_eV": 0.0}, "ground_state": {"method": "r²SCAN", "program": "our DFT code", "energy_above_hull_meV_per_atom": 6, "magnetic_order": "none"}, "notes_on_the_results": {"notes": ["The supercell has 48 atoms, and its images lie 9.6 Å apart. In that cell, at one mean-value k-point, away from Γ, VASP relaxed seven starting distortions with PBEsol, in which none bound the hole, and then the likeliest of them with r²SCAN. In r²SCAN, at that k-point, the undistorted cell's highest filled orbital is 61% on Cu and 36% on Se, counting only what lies within spheres about the atoms.", "No self-trapped hole was found. From the likeliest starting structure it spread too far to count as localised in both functionals, even when the forces that it exerts on the atoms were artificially increased. So the trapping energy is given as 0. A large polaron, wider than the cell, isn't ruled out.", "Another form of this crystal is 3 meV per atom lower, so this one may be unstable to a distortion that this supercell can't hold."]}, "run_times": {"this_property": ["Our DFT code, r²SCAN single point (16 atoms, 36 k-points): 26 s on 4 vCPUs (AMD EPYC).", "Our DFT code, r²SCAN DFPT permittivity and Born charges with their ground state (16 atoms, 36 k-points): 11 min on 16 vCPUs (AMD EPYC).", "Our DFT code, r²SCAN DFPT Γ-point phonons with their ground state (16 atoms, 36 k-points): 98 min on 16 vCPUs (AMD EPYC)."]}}